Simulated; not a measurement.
{"formula": "FeCo", "space_group": "Pm-3m", "property": "dilute substitutional solute", "of": {"solute": "Si"}, "method": {"name": "r²SCAN supercell, relaxed in a fixed cell and corrected for its strain", "program": "dft", "known_error": "In pure non-magnetic metals, plain r²SCAN missed 22 measured heats of solution by 0.13 eV on average and up to 0.5, 32 changes of volume by 0.6 Å³ and up to 3.8, with transition metals' the worst, and 18 bindings with a vacancy by 0.07 eV and up to 0.2, and all three heats at saturation were 0.3 to 0.7 eV too high; no compound was checked; no magnet was checked in this functional."}, "notes": ["One atom of Si took the place of one of Fe or Co in a ferromagnetic supercell of 64 atoms that repeats every 9.8 Å, and the atoms were relaxed in the fixed cell. Each of two unlike sites was calculated.", "No site between the atoms was calculated. Each relaxation kept its starting symmetry, so a lower form with less would have been missed. Zero-point motion and the entropy of vibrations are left out.", "The remaining notes are on the crystal's structure and ground state.", "r²SCAN can give a metal moments that are too large, or that the real one lacks, and can choose the wrong order."], "structure": {"cell": {"a": 2.838}, "sites": [["Fe", "1a", 0, 0, 0], ["Co", "1b", 0.5, 0.5, 0.5]], "relaxed_in": "r²SCAN", "starting_structure": "a measured one from the Crystallography Open Database"}, "values": {"replaces": "Fe", "heat_of_solution_from_its_element_eV": -1.02, "chemical_potential_of_the_replaced_atom_for_that_heat_from_its_element_eV": -0.43, "heat_of_solution_at_saturation_eV": 0.2, "change_of_volume_Å3_per_solute_atom": -1.5}, "ground_state": {"method": "r²SCAN", "program": "dft", "energy_above_hull_meV_per_atom": 0, "magnetic_order": "ferromagnetic"}, "notes_on_the_results": {"notes": ["Its heat of solution on Fe is −1.02 eV, counted from Si (space group Fd-3m), so dissolving it gives off heat. That is for the growth of the host that favours the solute most, with a chemical potential, counted from the element at 0 K, of −0.43 eV for Fe, in equilibrium with solid Fe₃Co₄ from Alexandria. It would be 0.26 eV on Co, in the growth that favours each. At saturation the heat on Fe is 0.20 eV, with chemical potentials, counted from the elements at 0 K, of −0.90 eV for Si and −0.11 eV for Fe, in equilibrium with solid Co₂FeSi from the Materials Project. The higher that is, the less dissolves.", "Relaxing moves the nearest atoms: 8 Co by under 0.01 Å on average; 6 Fe by 0.01 Å inwards on average. By the cell's stress and the host's bulk modulus, each atom of Si would shrink the crystal by 1.5 Å³, or 13% of a mean atom's volume. The Si has next to no moment. It changes the crystal's net moment by −3.46 μB."]}, "run_times": {"this_property": ["Choice of a supercell: 4 s on 16 vCPUs (AMD EPYC).", "r²SCAN single point, 3 runs (2 atoms, 6,912 k-points, spin-polarised): 5 to 9 s each on 4 vCPUs (AMD EPYC), summing to 22 s.", "r²SCAN single point, 2 runs (64 atoms, 6×6×6 k-mesh, spin-polarised): 1.8 min each on 16 vCPUs (AMD EPYC).", "r²SCAN relaxation in a fixed cell, 4 runs (64 atoms, 3×3×3 k-mesh, spin-polarised): from 36 s to 53 s (both of those: 4 steps) on 16 vCPUs (AMD EPYC), summing to 2.8 min.", "Together these used 1.7 vCPU-hours.", "Its runs, timed or not, include those on the perfect crystal, but not any shared ones behind its elements' energies and its competing phases."]}}